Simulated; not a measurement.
{"formula": "Mn8N", "space_group": "P4_2/mnm", "property": "electric field gradients and quadrupole couplings", "method": {"name": "r²SCAN", "program": "dft", "known_error": "In our tests on 74 crystals, none a known magnet or with a U, 83 quadrupole couplings lay typically 10% from the measured ones, but small ones can be far off, and in four salts with nearly degenerate d orbitals Fe's Mössbauer splittings were mostly 1.6 to 3 times too large."}, "notes": ["The gradients are for atoms at rest. Vzz is the tensor's principal value of largest size. A coupling is the size of eQVzz/h, for the isotope's tabulated quadrupole moment Q (Stone, IAEA, INDC(NDS)-0833, 2021). A site's number counts its element's sites in the structure's order.", "The gradients are those of the magnetic state, whose order, uneven filling of the orbitals or slight distortion can give a site a gradient or an asymmetry that the structure's symmetry forbids. Where it makes a site's atoms differ, the largest is given. An NQR line leaves out the hyperfine field of that order, which would split it.", "The remaining notes are on the crystal's structure and ground state.", "r²SCAN can give a metal moments that are too large, or that the real one lacks, and can choose the wrong order.", "r²SCAN's large moments on Mn made several metals' volumes over 5% too large in our tests."], "caution": "Some of these results are doubtful; see the notes after them.", "values": {"sites": {"Mn1": {"Vzz_1e21_V_per_m2": -5.03, "asymmetry": 0.03, "Vzz_axis": "at right angles to c (towards a neighbouring N)", "isotope": "55Mn", "quadrupole_coupling_size_MHz": 40.1, "highest_NQR_line_MHz": 12.0}, "Mn2": {"Vzz_1e21_V_per_m2": -1.91, "asymmetry": 0.63, "Vzz_axis": "at right angles to c", "isotope": "55Mn", "quadrupole_coupling_size_MHz": 15.2, "highest_NQR_line_MHz": 4.28}, "Mn3": {"Vzz_1e21_V_per_m2": 1.37, "asymmetry": 0.05, "Vzz_axis": "at right angles to c", "isotope": "55Mn", "quadrupole_coupling_size_MHz": 10.9, "highest_NQR_line_MHz": 3.28}, "N": {"Vzz_1e21_V_per_m2": 1.15, "asymmetry": 0.33, "isotope": "14N", "quadrupole_coupling_size_MHz": 0.57, "highest_NQR_line_MHz": 0.475}}}, "structure": {"cell": {"a": 8.969, "c": 3.046}, "sites": [["Mn", "4f", 0.151, 0.151, 0], ["Mn", "4f", 0.3838, 0.3838, 0], ["Mn", "8i", 0.1165, 0.6266, 0], ["N", "2a", 0, 0, 0]], "relaxed_in": "r²SCAN", "starting_structure": "a guess, made by putting other elements into another crystal's structure, and relaxing or resizing it with learned potentials"}, "ground_state": {"method": "r²SCAN", "program": "dft", "energy_above_hull_meV_per_atom": 16, "magnetic_order": "antiferromagnetic"}, "notes_on_the_results": {"notes": ["At Mn2, a coarser mesh of k-points changes the gradient by 6%.", "At Mn3, a coarser mesh of k-points changes the gradient by 22%.", "By Löwdin's projections, Mn1's d orbitals hold 5.63 electrons, and dxy + dx²−y² − (dxz + dyz)/2 − dz² is +0.02, with z along the axis of Vzz; Mn2's d orbitals hold 5.54 electrons, and dxy + dx²−y² − (dxz + dyz)/2 − dz² is +0.02, with z along the axis of Vzz; Mn3's d orbitals hold 5.56 electrons, and dxy + dx²−y² − (dxz + dyz)/2 − dz² is +0.04, with z along the axis of Vzz. These counts move charge from anions to cations, so they compare only between sites with like neighbours, and to about 0.03 electron. A positive imbalance makes Vzz more positive, but uneven p orbitals, which aren't counted, often outweigh it.", "At N, a coarser mesh of k-points may change the gradient by up to a quarter, or by 0.04 × 10²¹ V/m² where it is small."]}, "run_times": {"this_property": ["r²SCAN single point with electric field gradients, 2 runs (18 atoms, spin-polarised): 2.1 min (352 k-points) and 2.2 min (750 k-points) on 16 vCPUs (Intel Xeon).", "r²SCAN single point (18 atoms, 352 k-points, spin-polarised): 2.1 min on 16 vCPUs (Intel Xeon).", "Together these used 1.7 vCPU-hours."]}}